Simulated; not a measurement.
{"formula": "Sr2AgBi", "space_group": "P4/mmm", "property": "band gap", "method": {"name": "HSE06, without phonons or spin–orbit coupling, but for the values that name the coupling", "program": "dft", "known_error": "In our tests HSE06 closed several narrow gaps, of up to 0.3 eV, and an optical one of 0.75 eV. A zero can also be false where the real crystal has a lower symmetry."}, "values": {"band_gap_eV": 0.0, "band_gap_with_spin_orbit_eV": 0.0}, "structure": {"cell": {"a": 5.518, "c": 4.166}, "sites": [["Sr", "2e", 0, 0.5, 0.5], ["Ag", "1a", 0, 0, 0], ["Bi", "1c", 0.5, 0.5, 0]], "relaxed_in": "r²SCAN+rVV10", "starting_structure": "a calculated one from the Alexandria database"}, "ground_state": {"method": "r²SCAN+rVV10", "program": "dft", "energy_above_hull_meV_per_atom": 137, "band_gap_eV": 0.0, "band_gap_with_spin_orbit_eV": 0.0, "magnetic_order": "none"}, "notes_on_the_results": {"notes": ["When HSE06 is made self-consistent with spin–orbit coupling, there is still no gap.", "The remaining notes are on the crystal's structure and ground state.", "Another structure of this formula, one built by analogy with a form of Sr₂AuBi, in space group Fm-3m, lies 59 meV per atom below the crystal."]}, "run_times": {"this_property": ["HSE06 single point with band energies (4 atoms, 175 k-points, bands at 4 k-points): 16 s on 16 vCPUs (Intel Xeon).", "r²SCAN+SOC single point with band energies (4 atoms, 200 k-points, with a search for the band edges over many further k-points): 9 s on 16 vCPUs (Intel Xeon).", "HSE06+SOC single point with band energies (4 atoms, 175 k-points, bands at 1 k-point): 1.7 min on 16 vCPUs (Intel Xeon).", "r²SCAN single point, 2 runs (4 atoms): 7 s (72 k-points) and 17 s (1,620 k-points) on 4 vCPUs (Intel Xeon).", "r²SCAN single point with band energies (4 atoms, 350 k-points, bands at 165 k-points): 14 s on 4 vCPUs (Intel Xeon).", "Together these used 37 vCPU-minutes."]}}